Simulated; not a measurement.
{"formula": "HfAgIn", "space_group": "Cmcm", "property": "electric field gradients and quadrupole couplings", "method": {"name": "r²SCAN", "program": "dft", "known_error": "In our tests on 74 crystals, 83 quadrupole couplings of various elements lay typically 10% from the measured ones, and within 25% four times in five, though small ones can be far off."}, "notes": ["The gradients are for atoms at rest. Vzz is the tensor's principal value of largest size. A coupling is the size of eQVzz/h, for the isotope's tabulated quadrupole moment Q (Stone, IAEA, INDC(NDS)-0833, 2021).", "Spin–orbit coupling is left out, which can move the gradients at and beside Hf and In. In our tests it moved some heavy elements' by next to nothing, and Bi's in Bi₂Se₃ by over half."], "caution": "Some of these results are doubtful; see the notes after them.", "structure": {"cell": {"a": 4.388, "b": 12.535, "c": 4.345}, "sites": [["Hf", "4c", 0, 0.0889, 0.25], ["Ag", "4c", 0, 0.7468, 0.25], ["In", "4c", 0, 0.4072, 0.25]], "relaxed_in": "r²SCAN", "starting_structure": "a calculated one from the Alexandria database"}, "values": {"sites": {"Hf": {"Vzz_1e21_V_per_m2": -7.29, "asymmetry": 0.43, "isotope": "177Hf", "quadrupole_coupling_size_MHz": 594, "highest_NQR_line_MHz": 125}, "Ag": {"Vzz_1e21_V_per_m2": 3.76, "asymmetry": 0.13}, "In": {"Vzz_1e21_V_per_m2": 13.0, "asymmetry": 0.71, "Vzz_axis": "along b", "isotope": "115In", "quadrupole_coupling_size_MHz": 243, "highest_NQR_line_MHz": 38.8}}}, "ground_state": {"method": "r²SCAN", "program": "dft", "energy_above_hull_meV_per_atom": 49, "magnetic_order": "none"}, "notes_on_the_results": {"notes": ["By Löwdin's projections, In's p orbital along the axis of Vzz holds 0.77 electrons, and the two across it 0.92 each on average. These counts move charge from anions to cations, so they compare only between sites with like neighbours, and to about 0.03 electron. In our tests an imbalance of under 0.2 electron followed the gradient poorly.", "At Hf and Ag, a coarser mesh of k-points may change the gradient by up to a quarter, or by 0.04 × 10²¹ V/m² where it is small."]}, "run_times": {"this_property": ["r²SCAN single point with electric field gradients (6 atoms, 3,600 k-points): 44 s on 16 vCPUs (Intel Xeon).", "r²SCAN single point with electric field gradients (6 atoms, 1,500 k-points): 31 s on 4 vCPUs (Intel Xeon).", "r²SCAN single point (6 atoms, 756 k-points): 70 s on 4 vCPUs (Intel Xeon).", "Together these used 18 vCPU-minutes."]}}